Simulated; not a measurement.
{"material": "amorphous SiO₂/largely crystalline HfO₂ with an oxide layer of 75% Ag and 25% Mo", "family": "dipole layers between amorphous silica and largely crystalline hafnia", "design": {"dopant": "Mo", "codopant": "Ag", "share": 75}, "added_cations_1e14_per_cm2": {"Ag": 5.44, "Mo": 1.81}, "method": "Learned potentials made this structure. NEP89 quenched the two films, and PET-MAD relaxed them, and then, with every mass set to 25 u, melted the middle of the stack at 5000 K, held it at 3200 K for 4.5 ps, cooled it to 1400 K in 9 ps and then to 100 K, and relaxed it. r²SCAN at 500 eV (PAW, Γ point, dipole correction) then relaxed it for up to 12 steps, towards 0.12 eV/Å. Atoms tagged 0 stayed where the potentials put them, and those tagged 2 moved as one body. The undoped stacks' and crystalline oxides' values were calculated beforehand in the DFT code, with the same PAW files. A threshold shift is the vacuum step of a blank, which is the same stack with a layer of HfO₂, less this stack's.", "check_against_measurements": "This method missed its check: for six elements, differences between mean shifts were 0.32 V off, where 0.25 was allowed and predicting no change gives 0.44. That supports a large change's direction, and not its size. The other quantities are unchecked. No measured shift was compared for Ag. No measured shift was compared for Mo.", "limits": "There is no silicon channel, gate metal or fixed charge, and the layer was put at the interface by hand. The potentials have no explicit long-range electrostatics. PET-MAD's energies favour large dipoles more than r²SCAN's do, so it probably exaggerates differences between layers. The slab's free faces can set its gap. The melt's height is fixed by an assumed volume for each oxide, which the added thickness mostly repeats.", "note": "This is one small glass. Its step scatters from glass to glass by 0.6 to 1.2 V, depending on the layer, so only the mean of many is a prediction. A state's shares are as the DFT code divides it among the atoms, and another division would give other shares.", "zero_of_the_shifts": "The blank only adds HfO₂ to HfO₂, which should shift nothing, yet its vacuum step lies 0.26 ± 0.05 V from that of the stack with no layer, for an unknown cause. So the zero of these shifts is unsure by about that much, and those from the blank were mostly more negative than the measured ones.", "threshold_shift_of_all_cells_V": {"mean": -0.892, "standard_error": 0.084, "cells": 124, "mean_from_the_stack_with_no_layer": -0.617}, "r2SCAN": {"vacuum_step_hafnia_less_silica_eV": 0.141, "slab_gap_eV": 0.866, "highest_filled_state_shares": {"Si": 0.0, "O": 0.41, "Hf": 0.02, "Ag": 0.56, "Mo": 0.01}, "lowest_empty_state_shares": {"Si": 0.01, "O": 0.33, "Hf": 0.03, "Ag": 0.54, "Mo": 0.08}, "threshold_shift_V": -1.757, "largest_force_left_eV_per_angstrom": 0.147, "dopants": {"Ag": {"effective_coordination_number": 2.42, "oxygen_bond_angstrom": 2.235, "share_of_its_oxygens_on_Si": 0.18, "share_of_its_oxygens_on_Hf": 0.55}, "Mo": {"effective_coordination_number": 3.8, "oxygen_bond_angstrom": 1.804, "share_of_its_oxygens_on_Si": 0.14, "share_of_its_oxygens_on_Hf": 0.43}}, "Si_O_Si_bridges": 47, "oxygens_on_one_Si": 2, "O_O_bonds": 0}, "structure_from_the_learned_potentials": {"cell_angstrom": [10.5, 10.5, 29.0], "elements": "Si O Si O O O O O O Si O O O O Si Si O Si O Si O O O O Si O Si Si O O Si O O Si Si Si O O O Si O Si O O O Si Si Si Si O O O O O O O O O O O Si Si O O Si O O Si O O O O Hf O O O O O O O O O O O Hf Hf Hf O Hf O O O O O Hf Hf O O Hf O Hf O O O Hf O O O O Hf Hf O O Hf O O O O Hf Hf O O Hf Hf O O Hf O O Hf O O O Hf Hf O O O Hf O Hf O Hf O Ag Ag O O O Ag O O O O Mo Ag Ag O O Mo Ag", "tags": "11101010110010101110000110000110000010011010110111100110111000100001110011112122211211121222111221212222121122212221211121121112211112211221222211111111111111111", "positions_angstrom": [[5.299, 9.667, 11.348], [0.039, 0.6, 10.186], [2.52, 8.781, 11.437], [9.895, 1.526, 6.154], [2.454, 6.474, 14.845], [2.95, 8.216, 5.432], [7.784, 3.207, 19.954], [3.954, 6.67, 8.856], [0.164, 1.376, 12.733], [0.098, 0.106, 11.737], [7.539, 0.433, 5.385], [5.524, 9.154, 5.357], [1.756, 7.345, 11.617], [8.316, 4.594, 7.797], [7.985, 9.12, 11.387], [4.426, 3.384, 8.68], [8.396, 2.852, 13.985], [7.248, 4.178, 8.961], [1.179, 2.745, 10.741], [0.412, 2.685, 6.697], [1.203, 8.597, 7.343], [1.874, 0.763, 8.321], [1.94, 2.366, 6.28], [7.549, 5.331, 10.048], [8.371, 5.958, 11.28], [10.326, 4.081, 6.132], [7.068, 9.426, 5.827], [8.041, 10.284, 8.426], [0.317, 2.795, 8.326], [5.362, 8.678, 10.043], [0.156, 2.874, 12.055], [9.375, 7.399, 7.377], [2.1, 6.208, 6.926], [9.219, 7.242, 5.76], [4.06, 9.236, 6.086], [2.875, 1.327, 7.131], [1.487, 9.856, 12.01], [3.12, 4.274, 8.351], [8.546, 5.795, 5.435], [7.93, 3.456, 12.58], [6.634, 9.441, 12.246], [1.636, 7.568, 6.153], [8.018, 7.525, 11.32], [5.764, 4.244, 8.326], [7.097, 2.734, 9.77], [5.897, 2.275, 10.799], [8.265, 1.59, 6.262], [4.128, 8.268, 9.076], [0.674, 6.792, 10.512], [4.551, 3.022, 10.261], [7.805, 9.938, 9.981], [0.289, 7.352, 5.227], [3.415, 0.221, 6.087], [9.999, 5.906, 11.168], [2.82, 8.877, 9.839], [9.588, 9.929, 8.091], [4.359, 5.208, 16.467], [5.383, 0.729, 10.897], [9.316, 9.689, 12.109], [7.849, 1.303, 7.841], [10.303, 8.498, 8.14], [2.657, 5.803, 8.401], [1.451, 5.882, 9.453], [7.112, 9.356, 7.459], [8.732, 4.411, 6.253], [4.313, 8.902, 7.638], [8.168, 8.371, 5.226], [0.921, 1.731, 9.396], [3.95, 9.18, 12.151], [10.499, 8.046, 9.698], [4.19, 2.051, 7.777], [7.878, 3.098, 5.761], [4.251, 9.941, 18.327], [2.618, 3.625, 18.052], [0.823, 5.901, 20.073], [7.799, 8.453, 19.741], [0.774, 4.227, 23.774], [4.259, 0.642, 20.038], [4.275, 4.227, 23.774], [0.774, 9.476, 23.774], [9.526, 1.818, 21.764], [4.219, 8.43, 19.792], [0.808, 3.171, 19.861], [7.775, 9.475, 23.773], [7.774, 9.91, 18.251], [4.483, 4.623, 18.474], [6.023, 7.394, 19.607], [4.276, 9.476, 23.774], [2.496, 7.3, 19.548], [6.026, 9.793, 21.954], [6.023, 1.82, 21.764], [9.526, 9.793, 21.953], [7.773, 0.662, 20.057], [5.962, 8.74, 18.035], [0.704, 4.648, 18.441], [2.524, 8.325, 23.345], [4.272, 7.036, 23.712], [0.314, 3.885, 13.35], [9.526, 3.076, 23.346], [2.445, 8.762, 18.057], [4.276, 5.661, 22.244], [7.777, 4.226, 23.774], [7.778, 7.034, 23.714], [4.276, 1.786, 23.721], [9.531, 7.32, 19.627], [2.525, 4.545, 21.956], [9.661, 8.677, 18.037], [0.793, 8.44, 19.974], [9.526, 4.54, 21.952], [6.026, 3.076, 23.347], [9.526, 8.325, 23.345], [9.508, 3.457, 18.154], [0.775, 7.034, 23.718], [4.277, 0.414, 22.248], [2.519, 7.071, 21.76], [6.119, 3.459, 18.094], [0.776, 1.785, 23.72], [2.401, 0.781, 18.143], [7.826, 4.658, 18.51], [0.773, 9.928, 18.584], [2.527, 1.823, 21.766], [6.042, 0.707, 18.095], [9.516, 2.047, 19.646], [2.525, 3.078, 23.349], [0.771, 0.672, 20.163], [2.263, 6.066, 17.843], [2.56, 2.125, 19.625], [6.026, 4.543, 21.956], [6.026, 7.069, 21.762], [6.079, 2.018, 19.62], [7.835, 5.922, 20.142], [9.512, 5.937, 18.184], [6.145, 5.954, 18.252], [7.776, 0.411, 22.247], [0.775, 5.663, 22.244], [9.573, 0.662, 18.179], [4.188, 5.916, 20.03], [7.775, 1.784, 23.716], [0.777, 0.413, 22.247], [4.336, 3.152, 19.896], [7.778, 5.66, 22.245], [9.528, 7.068, 21.762], [6.025, 8.326, 23.344], [2.526, 9.797, 21.957], [2.539, 8.555, 15.551], [5.908, 9.79, 15.535], [2.848, 3.615, 15.007], [0.718, 4.691, 16.201], [8.615, 4.571, 15.843], [8.1, 0.947, 14.978], [10.201, 2.173, 15.766], [3.912, 10.181, 16.138], [7.887, 5.102, 12.581], [9.134, 3.114, 11.499], [2.681, 5.118, 15.918], [3.576, 1.684, 15.567], [1.136, 0.476, 15.619], [7.948, 9.728, 16.148], [6.484, 2.78, 12.222], [9.945, 3.758, 15.123], [9.958, 8.761, 15.742]]}, "structure_after_r2SCAN": {"cell_angstrom": [10.5, 10.5, 29.0], "elements": "Si O Si O O O O O O Si O O O O Si Si O Si O Si O O O O Si O Si Si O O Si O O Si Si Si O O O Si O Si O O O Si Si Si Si O O O O O O O O O O O Si Si O O Si O O Si O O O O Hf O O O O O O O O O O O Hf Hf Hf O Hf O O O O O Hf Hf O O Hf O Hf O O O Hf O O O O Hf Hf O O Hf O O O O Hf Hf O O Hf Hf O O Hf O O Hf O O O Hf Hf O O O Hf O Hf O Hf O Ag Ag O O O Ag O O O O Mo Ag Ag O O Mo Ag", "tags": "11101010110010101110000110000110000010011010110111100110111000100001110011112122211211121222111221212222121122212221211121121112211112211221222211111111111111111", "positions_angstrom": [[5.31, 9.712, 11.344], [0.031, 0.598, 10.131], [2.524, 8.802, 11.424], [9.895, 1.526, 6.154], [3.359, 6.574, 14.253], [2.95, 8.216, 5.432], [8.875, 3.304, 19.176], [3.954, 6.67, 8.856], [0.163, 1.418, 12.624], [0.099, 0.127, 11.683], [7.539, 0.433, 5.385], [5.524, 9.154, 5.357], [1.755, 7.376, 11.622], [8.316, 4.594, 7.797], [7.993, 9.137, 11.369], [4.426, 3.384, 8.68], [8.656, 2.998, 13.998], [7.248, 4.2, 8.966], [1.285, 2.709, 10.664], [0.412, 2.685, 6.697], [1.203, 8.597, 7.343], [1.874, 0.763, 8.321], [1.94, 2.366, 6.28], [7.542, 5.375, 10.024], [8.371, 5.987, 11.262], [10.326, 4.081, 6.132], [7.068, 9.426, 5.827], [8.041, 10.284, 8.426], [0.317, 2.795, 8.326], [5.36, 8.724, 10.035], [0.259, 2.911, 11.959], [9.375, 7.399, 7.377], [2.1, 6.208, 6.926], [9.219, 7.242, 5.76], [4.06, 9.236, 6.086], [2.875, 1.327, 7.131], [1.493, 9.886, 11.983], [3.12, 4.274, 8.351], [8.546, 5.795, 5.435], [8.069, 3.527, 12.623], [6.642, 9.438, 12.239], [1.636, 7.568, 6.153], [8.009, 7.552, 11.275], [5.764, 4.244, 8.326], [7.14, 2.762, 9.776], [5.963, 2.329, 10.841], [8.265, 1.59, 6.262], [4.135, 8.269, 9.078], [0.682, 6.814, 10.513], [4.603, 3.042, 10.268], [7.787, 9.969, 9.978], [0.289, 7.352, 5.227], [3.415, 0.221, 6.087], [9.998, 5.952, 11.16], [2.822, 8.881, 9.828], [9.588, 9.929, 8.091], [5.359, 5.289, 15.734], [5.429, 0.781, 10.952], [9.337, 9.692, 12.065], [7.849, 1.303, 7.841], [10.303, 8.498, 8.14], [2.657, 5.803, 8.401], [1.461, 5.898, 9.459], [7.112, 9.356, 7.459], [8.732, 4.411, 6.253], [4.313, 8.902, 7.638], [8.168, 8.371, 5.226], [0.935, 1.719, 9.368], [3.953, 9.217, 12.133], [10.513, 8.066, 9.693], [4.19, 2.051, 7.777], [7.878, 3.098, 5.761], [5.31, 10.031, 17.658], [3.656, 3.698, 17.317], [1.895, 6.002, 19.412], [8.837, 8.545, 19.064], [1.823, 4.325, 23.092], [5.278, 0.757, 19.332], [5.324, 4.326, 23.092], [1.824, 9.575, 23.093], [10.576, 1.916, 21.083], [5.264, 8.536, 19.136], [1.827, 3.276, 19.162], [8.824, 9.574, 23.092], [8.807, 9.971, 17.596], [5.517, 4.708, 17.766], [7.06, 7.464, 18.94], [5.326, 9.574, 23.092], [3.555, 7.389, 18.909], [7.075, 9.891, 21.273], [7.073, 1.918, 21.083], [10.576, 9.891, 21.272], [8.822, 0.773, 19.378], [6.979, 8.803, 17.357], [1.76, 4.762, 17.791], [3.574, 8.424, 22.663], [5.321, 7.134, 23.03], [0.652, 3.944, 13.15], [10.575, 3.174, 22.665], [3.485, 8.841, 17.4], [5.325, 5.759, 21.562], [8.827, 4.325, 23.093], [8.827, 7.132, 23.033], [5.326, 1.884, 23.04], [10.57, 7.4, 18.987], [3.574, 4.643, 21.274], [10.754, 8.729, 17.391], [1.85, 8.526, 19.367], [10.575, 4.638, 21.27], [7.075, 3.174, 22.666], [10.575, 8.423, 22.664], [10.599, 3.499, 17.292], [1.825, 7.132, 23.037], [5.326, 0.512, 21.567], [3.569, 7.17, 21.079], [7.126, 3.535, 17.398], [1.825, 1.884, 23.038], [3.39, 0.88, 17.45], [8.836, 4.783, 17.752], [1.816, 9.974, 17.987], [3.576, 1.922, 21.085], [7.096, 0.782, 17.428], [10.56, 2.124, 18.948], [3.575, 3.176, 22.667], [1.825, 0.793, 19.492], [3.293, 6.142, 17.17], [3.596, 2.222, 18.947], [7.076, 4.642, 21.275], [7.076, 7.167, 21.081], [7.128, 2.122, 18.935], [8.848, 6.037, 19.443], [10.586, 6.001, 17.577], [7.163, 6.041, 17.551], [8.826, 0.509, 21.565], [1.824, 5.761, 21.563], [10.62, 0.708, 17.527], [5.234, 6.013, 19.328], [8.825, 1.882, 23.035], [1.826, 0.511, 21.566], [5.364, 3.263, 19.202], [8.827, 5.758, 21.563], [10.578, 7.167, 21.081], [7.075, 8.424, 22.663], [3.576, 9.895, 21.276], [3.614, 8.621, 14.99], [6.852, 9.48, 14.868], [3.796, 3.724, 14.288], [1.638, 4.725, 15.574], [9.284, 4.782, 15.6], [8.671, 1.022, 14.706], [10.906, 2.082, 15.184], [4.922, 10.312, 15.51], [7.902, 5.16, 12.569], [9.232, 3.234, 11.464], [3.66, 5.183, 15.27], [4.698, 1.855, 14.894], [2.246, 0.798, 15.351], [8.98, 9.653, 15.557], [6.62, 2.807, 12.25], [10.627, 3.792, 15.022], [11.059, 8.977, 15.142]]}, "run_times": ["melt and quench of 2 cells with the learned potential PET-MAD, 64 runs (161 atoms): 1,907 to 6,423 s each on 4 vCPUs (AMD EPYC, Intel Xeon).", "r²SCAN relaxation, 124 runs (161 atoms): 119 to 1,151 s each on 16 vCPUs (AMD EPYC, Intel Xeon).", "HSE06 single point, 4 runs (161 atoms): 482 to 932 s each on 16 vCPUs (AMD EPYC, Intel Xeon)."]}